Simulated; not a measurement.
{"formula": "Rb4Mg3VF12", "space_group": "Im-3m", "property": "band gap", "method": {"name": "HSE06, without phonons or spin–orbit coupling", "program": "dft", "known_error": "In our tests on 44 magnetic insulators of 3d metals, HSE06 missed the measured gap, mostly an edge of absorption, by 0.7 eV on average, and was usually too wide."}, "notes": ["Whether the gap is direct is left open, since the calculated cell is nearly 4 copies of a smaller one, whose bands it folds together.", "Excitations within a partly filled d shell can absorb light far below this gap.", "The remaining notes are on the crystal's structure and ground state.", "r²SCAN+U can choose the wrong magnetic order, or give one to a crystal that really has none."], "caution": "The crystal's structure or ground state is in some doubt; see the notes after the results.", "values": {"band_gap_eV": 4.52, "gap_type": null, "least_direct_gap_eV": null, "sizes_of_the_largest_moments_within_atomic_spheres_μB": {"V": 2.29}}, "structure": {"cell": {"a": 8.18}, "sites": [["Rb", "8c", 0.25, 0.25, 0.25], ["Mg", "6b", 0, 0.5, 0.5], ["V", "2a", 0, 0, 0], ["F", "12d", 0.25, 0, 0.5], ["F", "12e", 0.2566, 0, 0]], "relaxed_in": "r²SCAN+U (U = 1 eV on V)", "starting_structure": "a calculated one from the Alexandria database"}, "ground_state": {"method": "r²SCAN+U", "program": "dft", "energy_above_hull_meV_per_atom": 1, "band_gap_eV": 3.64, "magnetic_order": "ferromagnetic", "kind_of_order_is_decided_in_this_method": false}, "notes_on_the_results": {"notes": ["The remaining notes are on the crystal's structure and ground state.", "The magnetic order is undecided, since the lowest states are too close to rank with confidence. The spins lie 7.1 Å or more apart and hardly couple, so they would be paramagnetic at all but the lowest temperatures.", "The gap depends on the order: in r²SCAN+U and on the same k-points, another state, with opposed spins and no net moment, has a gap that is 0.09 eV wider."]}, "run_times": {"this_property": ["HSE06 single point with band energies (20 atoms, 3×3×3 k-mesh, bands at 3 k-points, spin-polarised): 35 s on 16 vCPUs (Intel Xeon)."]}}